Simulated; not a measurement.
{"formula": "C19H14IN", "space_group": "P-1", "property": "Bader charges", "method": {"name": "r²SCAN+rVV10, with Bader's analysis of the density", "program": "our DFT code", "known_error": "In our tests on over 100 crystals, our DFT code's and VASP's mean charges of an element differed by 0.01 e in the median, and by about 0.3 e at most, in perchlorates, where our DFT code's match a calculation with all the electrons."}, "notes": ["Sites are numbered by element in the order of the structure's list, and are given only where an element's atoms differ by 0.05 e or more.", "A Bader charge is not an oxidation state: in a salt it's usually smaller, and in an alloy it also counts how the atoms share the space.", "Our own script averages the atoms' charges, and gives any maximum of the density on a bond between two like atoms of a non-metal or metalloid to those atoms.", "The values leave out spin–orbit coupling.", "The remaining notes are on the crystal's structure and ground state.", "In a crystal of molecules, the gap in r²SCAN+rVV10 was typically 35 to 45% narrower than by G₀W₀ in our tests."], "values": {"mean_charges_e": {"C": 0.03, "H": 0.05, "N": -1.37, "I": 0.1}, "charges_of_unlike_sites_e": {"C1": -0.03, "C2": -0.04, "C3": 0.41, "C4": -0.01, "C5": -0.03, "C6": -0.03, "C7": 0.33, "C8": 0.35, "C9": 0.03, "C10": -0.03, "C11": 0.05, "C12": -0.25, "C13": -0.04, "C14": -0.02, "C15": -0.03, "C16": -0.04, "C17": -0.05, "C18": -0.05, "C19": -0.02, "H1": 0.05, "H2": 0.07, "H3": 0.07, "H4": 0.06, "H5": 0.08, "H6": 0.09, "H7": 0.05, "H8": 0.06, "H9": 0.01, "H10": 0.02, "H11": 0.06, "H12": 0.05, "H13": 0.03, "H14": 0.05}, "mean_basin_volumes_Å3": {"C": 10.8, "H": 6.8, "N": 11.8, "I": 43.0}}, "structure": {"cell": {"a": 9.258, "b": 9.5, "c": 10.217, "alpha": 111.69, "beta": 115.79, "gamma": 93.29}, "sites": [["C", "2i", 0.0131, 0.227, 0.2901], ["C", "2i", 0.0525, 0.204, 0.8207], ["C", "2i", 0.049, 0.5415, 0.7427], ["C", "2i", 0.0406, 0.3452, 0.2489], ["C", "2i", 0.0818, 0.7507, 0.1597], ["C", "2i", 0.1038, 0.7798, 0.6594], ["C", "2i", 0.1137, 0.3094, 0.7807], ["C", "2i", 0.0999, 0.6188, 0.1858], ["C", "2i", 0.1721, 0.5485, 0.6961], ["C", "2i", 0.1945, 0.6694, 0.6532], ["C", "2i", 0.2419, 0.3182, 0.7406], ["C", "2i", 0.2669, 0.4337, 0.6975], ["C", "2i", 0.3319, 0.0815, 0.6187], ["C", "2i", 0.3433, 0.2041, 0.7539], ["C", "2i", 0.3363, 0.1054, 0.1847], ["C", "2i", 0.4344, 0.9806, 0.6373], ["C", "2i", 0.4416, 0.879, 0.0745], ["C", "2i", 0.4565, 0.2216, 0.9077], ["C", "2i", 0.4502, 1.0004, 0.2091], ["H", "2i", 0.0845, 0.1407, 0.2842], ["H", "2i", 0.1015, 0.1067, 0.8332], ["H", "2i", 0.1248, 0.8714, 0.6256], ["H", "2i", 0.1317, 0.3498, 0.2099], ["H", "2i", 0.159, 0.8061, 0.1287], ["H", "2i", 0.1854, 0.5485, 0.1773], ["H", "2i", 0.2431, 0.0648, 0.4981], ["H", "2i", 0.2863, 0.6763, 0.6155], ["H", "2i", 0.2066, 0.0368, 0.1026], ["H", "2i", 0.3476, 0.1871, 0.2989], ["H", "2i", 0.3532, 0.8632, 0.9544], ["H", "2i", 0.4246, 0.8867, 0.5304], ["H", "2i", 0.3639, 0.1741, 0.129], ["H", "2i", 0.4661, 0.3169, 1.0134], ["N", "2i", 0.0189, 0.4187, 0.7779], ["I", "2i", 0.4569, 0.4496, 0.6391]], "relaxed_in": "r²SCAN+rVV10", "starting_structure": "a measured one from the Crystallography Open Database"}, "ground_state": {"method": "r²SCAN+rVV10", "program": "our DFT code", "energy_above_hull_meV_per_atom": 210, "magnetic_order": "none"}, "run_times": {"this_property": ["Our DFT code, r²SCAN+rVV10 single point with Bader charges (70 atoms, 4×4×4 k-mesh): 76 s on 16 vCPUs (Intel Xeon)."]}}